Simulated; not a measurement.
{"formula": "RhPS4", "space_group": "P-1", "property": "Seebeck coefficient against doping and temperature", "of": {"carriers": "electrons"}, "method": {"name": "Boltzmann equation at a constant relaxation time, on HSE06's bands with spin–orbit coupling, as our own script fitted them to its levels and r²SCAN's", "program": "The DFT code and BoltzTraP2 26.3.1", "known_error": "In our only tests with gaps over 1 eV in r²SCAN, on three oxides and TiCoSb, whose gaps reach 2.2 eV, it fell short of all 14 measured coefficients, typically by a third."}, "notes": ["BoltzTraP2 interpolated the bands from 611 k-points that symmetry leaves distinct, and misses further points near the edges by about 1 meV.", "Each mass is that of one parabolic band with as many electrons and the same conductivity or Seebeck coefficient.", "The values without an axis are for grains of all orientations side by side. In so low a symmetry the axes are the conductivity's principal ones, which are found anew at each doping and temperature.", "While one sign of carrier conducts, the coefficient depends on how the relaxation time changes with energy, and not on its length. The second set of values has scattering in proportion to the density of states, which in doped crystals missed measurements by more, nearly always falling short, and sometimes had the wrong sign.", "The highest power factor is sought among the dopings of 10¹⁷ to 10²¹ per cm³ that give the coefficient the carriers' own sign, and leave the Fermi level within 0.5 eV of the gap.", "Doping only moves the Fermi level in the static crystal's bands, which is crude at 10²¹ per cm³. Phonon drag and polarons are left out, and whether the crystal can be so doped or so heated isn't calculated.", "The remaining notes are on the crystal's structure and ground state.", "The gap in r²SCAN+rVV10 is typically 20 to 30% too narrow, by our tests."], "values": {"net_doping_per_cm3": [1e+18, 1e+19, 1e+20, 1e+21], "seebeck_coefficient_microvolt_per_K": {"300 K": [-569, -373, -190, -67], "600 K": [-680, -482, -288, -123], "900 K": [-741, -542, -346, -163]}, "seebeck_coefficient_with_scattering_by_density_of_states_microvolt_per_K": {"300 K": [-497, -302, -124, -2], "600 K": [-597, -399, -206, -41], "900 K": [-661, -462, -266, -87]}, "seebeck_coefficient_by_axis_microvolt_per_K": {"best conducting": {"300 K": [-568, -371, -187, -66], "600 K": [-674, -476, -283, -119], "900 K": [-736, -537, -341, -161]}, "second": {"300 K": [-569, -372, -189, -61], "600 K": [-678, -480, -286, -117], "900 K": [-736, -538, -341, -154]}, "third": {"300 K": [-579, -384, -212, -89], "600 K": [-714, -517, -324, -155], "900 K": [-775, -577, -380, -194]}}, "conductivity_over_relaxation_time_1e18_per_ohm_m_s": {"300 K": [0.029, 0.29, 2.8, 20], "600 K": [0.022, 0.21, 2.1, 16], "900 K": [0.015, 0.15, 1.5, 12]}, "conductivity_over_relaxation_time_by_axis_1e18_per_ohm_m_s": {"best conducting": {"300 K": [0.044, 0.44, 4.2, 30], "600 K": [0.032, 0.32, 3.0, 23], "900 K": [0.022, 0.22, 2.2, 18]}, "second": {"300 K": [0.036, 0.35, 3.4, 23], "600 K": [0.026, 0.26, 2.5, 18], "900 K": [0.018, 0.18, 1.8, 14]}, "third": {"300 K": [0.0076, 0.075, 0.72, 7.2], "600 K": [0.0069, 0.069, 0.68, 6.2], "900 K": [0.0058, 0.058, 0.58, 5.3]}}, "fermi_level_above_the_conduction_band_bottom_eV": {"300 K": [-0.1, -0.04, 0.03, 0.15], "600 K": [-0.28, -0.16, -0.04, 0.12], "900 K": [-0.49, -0.31, -0.13, 0.07]}, "conductivity_mass_in_electron_masses": {"300 K": [0.97, 0.98, 1.0, 1.4], "600 K": [1.3, 1.3, 1.4, 1.8], "900 K": [1.8, 1.8, 1.9, 2.3]}, "seebeck_mass_in_electron_masses": {"300 K": [1.8, 1.8, 1.9, 2.3], "600 K": [2.1, 2.1, 2.2, 2.3], "900 K": [2.3, 2.3, 2.3, 2.3]}, "highest_power_factor_over_relaxation_time_1e10_W_per_m_K2_s": {"300 K": 11, "600 K": 25, "900 K": 33}, "doping_at_that_power_factor_per_cm3": {"300 K": 3e+20, "600 K": 5e+20, "900 K": 8e+20}, "seebeck_coefficient_at_that_power_factor_microvolt_per_K": {"300 K": -121, "600 K": -162, "900 K": -177}, "gap_of_these_bands_eV": 2.11}, "structure": {"cell": {"a": 5.853, "b": 6.547, "c": 6.853, "alpha": 94.74, "beta": 100.21, "gamma": 89.03}, "sites": [["Rh", "2i", 0.2281, 0.3879, 0.3859], ["P", "2i", 0.2944, 0.7308, 0.7339], ["S", "2i", 0.0581, 0.7283, 0.912], ["S", "2i", 0.0698, 0.7214, 0.457], ["S", "2i", 0.4329, 0.0853, 0.2534], ["S", "2i", 0.4613, 0.4455, 0.711]], "relaxed_in": "r²SCAN+rVV10", "starting_structure": "a calculated one from the Open Quantum Materials Database"}, "ground_state": {"method": "r²SCAN+rVV10", "program": "dft", "energy_above_hull_meV_per_atom": 81, "magnetic_order": "none"}, "notes_on_the_results": {"notes": ["The bands are r²SCAN's, corrected by a fit to HSE06's own levels at 52 k-points. Near the edges the fit misses a point that is left out of it by about 7 meV, on average.", "The bands have a gap of 2.11 eV, against a gap of 1.36 eV in r²SCAN with spin–orbit coupling.", "Within 0.3 eV of their bottom, the conduction bands have minima at a point near k = (0.39, 0.38, −0.33) (2 valleys), at the zone-boundary point k = (0, 0, 0.5) (one valley, 0.09 eV higher) and at the zone-boundary point k = (0.5, 0.5, −0.5) (one valley, 0.18 eV higher). Here k is in the reciprocal axes of the conventional cell. Valleys with a barrier of under 15 meV between them count as one.", "The remaining notes are on the crystal's structure and ground state.", "The crystal lies 81 meV per atom above another structure of this formula, one from our own calculations in space group C2/m."]}, "run_times": {"this_property": ["r²SCAN single point (12 atoms, 36 k-points): 8 s on 4 vCPUs (AMD EPYC).", "r²SCAN single point (12 atoms, 160 k-points): 8 s on 16 vCPUs (AMD EPYC).", "r²SCAN single point with band energies, 3 runs (12 atoms, 36 k-points): from 7 s (bands at 60 k-points) to 10 s (bands at 155 k-points) on 16 vCPUs (AMD EPYC), summing to 25 s.", "r²SCAN+SOC single point with band energies, 8 runs (12 atoms, 36 k-points): from 9 s (bands at 12 k-points) to 44 s (bands at 152 k-points) on 16 vCPUs (Intel Xeon), summing to 4.0 min.", "Gaussian-process model of a hybrid's correction to the bands, 3 runs: 4 to 6 s each on 4 vCPUs (Intel Xeon), summing to 15 s.", "HSE06+SOC single point with band energies, 2 runs (12 atoms, 16 k-points, light settings): 2.5 min (bands at 22 k-points) and 2.7 min (bands at 18 k-points) on 16 vCPUs (Intel Xeon).", "BoltzTraP2, band interpolation and Boltzmann transport (12 atoms, 10 bands, 611 irreducible k-points): 9 s on 4 vCPUs (Intel Xeon).", "BoltzTraP2, band interpolation and search for valleys (12 atoms, 10 bands, 611 irreducible k-points): 8 s on 4 vCPUs (Intel Xeon).", "Together these used 2.6 vCPU-hours."]}}